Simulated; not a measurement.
{"material": "amorphous Zr₁O₁.₄₅N₀.₃₆ on Ge", "family": "amorphous insulators on silicon, germanium and other cubic channels", "design": {"channel": "Ge", "host": "Zr", "guest": null, "share": 0.3, "nitrogen": 0.2}, "what": "band alignment of amorphous Zr₁O₁.₄₅N₀.₃₆ and Ge(001), as the mean of 10 stacks", "method": "A stack is periodic, with two abrupt interfaces on Ge(001), and has no native oxide, interlayer, hydrogen or fixed charge. The insulator has just enough extra anions to take the electrons of the faces' cut bonds. The insulator was melted and quenched between the faces by the learned potential PET-MAD, with every mass set to 25 u, under restraints that keep the channel whole, its back bonds free of anions, the anions apart and the film unpolarised. Then r²SCAN relaxed it for up to about eight steps at one k-point, with the channel's inner planes held, and lined up the two sides by the potentials at their atoms. The insulator's edges are medians over 6 cells of the glass alone, which PET-MAD quenched and r²SCAN relaxed. They are from PBE0 with 1/ε∞ of exact exchange, in one snapshot of PET-MAD's zero-point and 300 K vibrations. The channel's edges are HSE06's at r²SCAN's lattice, with the valence edge raised as spin–orbit coupling raises r²SCAN's. The code is our DFT code, but for the channel's lattice and spin–orbit shift and the glass's ε∞, which are VASP's. The optical permittivity is from r²SCAN in VASP.", "check_against_measurements": {"summary": "This method failed its check, against internal photoemission from one group on 12 channels and photoemission from seven groups on silicon. Between channels, a change in the insulator's conduction edge over the channel's valence edge was 0.68 eV off (root mean square), where 0.5 was allowed and predicting no change gives 0.70. A change of insulator was 0.69 eV off for electrons, against 0.64, and 0.87 for holes, against 0.92. Without silica, both were about twice as far off as predicting no change. Against internal photoemission, the conduction edges of insulators other than silica lay 0.5 eV too low on silicon, on average, and 0.5 eV too high on germanium. Barriers for holes were 0.7 eV too high on average, and Al₂O₃'s and HfO₂'s on silicon 0.9 to 2.3 eV too high. Nine of the alloy channels weren't compared, SiGe among them. The channel's gap, which the barrier for electrons subtracts, is unchecked, as are the density, the permittivity and the bonds.", "properties": {}}, "caveats": ["The potential feels no long-range field, and it sets where the ions near the interface end up, and so the interface's dipole. Melting eight pairs again in r²SCAN moved their mean barriers by up to 0.7 eV, and the standard errors leave that out.", "A stack has a gap if r²SCAN gives it over 0.3 eV at its one k-point. The others are averaged in, and the mean is unsound if they are the majority.", "By our own rule, a cell is partly crystallised if its cations' strongest Bragg peak is over half a perfect crystal's. Glassy ones have 0.15 to 0.4 of it, and some lie between.", "The hybrid's gaps of these glasses can miss those of real films by about 2 eV either way. Silica's is 9.9 eV against a measured 8.9 (Afanas'ev and Stesmans, 2000)."], "percent_of_stacks_with_a_gap": 70.0, "channel_gap_ev": 0.618, "values": {"electron_barrier_ev": 1.757, "hole_barrier_ev": 1.764, "insulator_gap_ev": 4.139, "density_g_cm3": 5.311, "optical_permittivity": 5.245}, "standard_errors_of_sampling": {"electron_barrier_ev": 0.146, "hole_barrier_ev": 0.162, "insulator_gap_ev": 0.075, "density_g_cm3": 0.037, "optical_permittivity": 0.016}, "standard_deviation_between_stacks_ev": 0.439, "with_the_glass_edges_from": {"r2scan": {"electron_barrier_ev": 1.383, "hole_barrier_ev": 1.274}, "hse06": {"electron_barrier_ev": 1.687, "hole_barrier_ev": 1.799}, "dielectric_dependent_pbe0_at_rest": {"electron_barrier_ev": 1.857, "hole_barrier_ev": 1.908}}, "partly_crystallised_but_counted_with_the_rest": {"stacks": "0 of 10", "cells_of_the_glass": "0 of 6"}, "definitions": "The barrier for holes is the channel's valence edge less the insulator's, and that for electrons is the insulator's conduction edge less the channel's. By our own rule, the glass's valence edge passes over one filled level for every 20 anions, which in oxides usually puts it 0.2 to 0.7 eV under the highest, and with nitrogen can put it further. Its conduction edge passes over up to as many empty levels that are spread over fewer than ten atoms.", "run_times": ["r²SCAN and HSE06 on the channel's crystal in our DFT code (8 atoms): 44 s on 16 vCPUs (Intel Xeon).", "melt, quench and vibrations of the glass with PET-MAD, 6 runs (101 atoms): 2,112 to 2,162 s each on 4 vCPUs (AMD EPYC).", "r²SCAN relaxation of the glass in our DFT code, 6 runs (101 atoms): 88 to 740 s each on 16 vCPUs (AMD EPYC).", "levels of the glass in our DFT code, once with HSE06 and twice with dielectric-dependent PBE0, 6 runs (101 atoms): 194 to 850 s each on 16 vCPUs (AMD EPYC, Intel Xeon).", "melt and quench of the insulator on the channel with PET-MAD, 10 runs (229 atoms): 577 to 1,479 s each on 16 vCPUs (AMD EPYC, Intel Xeon).", "r²SCAN relaxation of the stack in our DFT code, 10 runs (229 atoms): 229 to 652 s each on 16 vCPUs (AMD EPYC, Intel Xeon)."]}